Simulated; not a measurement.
{"formula": "Ta3Ru4Ge", "space_group": "Pmmm", "property": "optical response and colour of a metal", "method": {"name": "r²SCAN", "program": "dft", "known_error": "In our tests on 21 metals, its reflectance near 633 nm missed the measured one by 4 percentage points in the median, but by 19 to 28 in copper, TiN and AuAl₂, and in an earlier test by 38 in VN."}, "notes": ["The spectrum is that of independent particles, without local fields or spin–orbit coupling. The free electrons' damping isn't calculated, but taken as 0.1 eV. The transitions between bands are smeared by 0.1 eV, and their lifetimes, which would smooth peaks and dips, are left out.", "A reflectance is a flat surface's at normal incidence, and the colour is that of its mirror reflection in daylight. They and ε are means over polarisations. The film is free-standing and has that mean ε, and the sunlight is AM1.5G. The sphere is far smaller than the wavelength, and a value for a range is a mean over photon energy.", "The lowest plasmon is taken as the first energy at which ε₁ rises through zero with an ε₂ under 2, or under 5 if that zero is sharp. The strongest peak of energy loss can lie far higher. Over 8 eV ε₁ often grazes zero, so the plasmon can be many eV wide, and another zero could have counted. Its energy hasn't been tested against measurement."], "values": {"unscreened_plasma_energy_of_free_electrons_eV": 4.59, "least_unscreened_plasma_energy_over_polarisations_eV": 2.74, "polarisation_of_plasmon_and_onset": "along a", "lowest_plasmon_eV": 23.43, "interband_onset_eV": null, "reflectance_percent": {"450 nm": 56, "550 nm": 55, "633 nm": 52, "650 nm": 52}, "permittivity_at_633_nm": {"ε1": 17, "ε2": 25}, "interband_ε2": {"0.5 eV": 32, "0.75 eV": 23, "1 eV": 24, "1.25 eV": 24, "1.5 eV": 21, "2 eV": 25, "3 eV": 28, "5 eV": 16}, "colour_CIELAB": {"L*": 79, "a*": -1, "b*": -1, "C*": 2}, "sunlight_absorbed_by_an_opaque_piece_percent": 44, "daylight_through_a_10_nm_film_percent": 14, "width_of_hyperbolic_range_eV": 0.0, "absorption_of_a_small_sphere_in_water_um2_per_um3": {"400 to 700 nm": 7.3, "700 to 1350 nm": 4.6}, "mean_interband_ε2_from_800_to_2500_nm": 24}, "structure": {"cell": {"a": 3.351, "b": 4.26, "c": 8.525}, "sites": [["Ta", "1a", 0, 0, 0], ["Ta", "2r", 0, 0.5, 0.2538], ["Ru", "1f", 0.5, 0.5, 0], ["Ru", "1h", 0.5, 0.5, 0.5], ["Ru", "2s", 0.5, 0, 0.2551], ["Ge", "1c", 0, 0, 0.5]], "relaxed_in": "r²SCAN", "starting_structure": "a calculated one from the Alexandria database"}, "ground_state": {"method": "r²SCAN", "program": "dft", "energy_above_hull_meV_per_atom": 85, "magnetic_order": "none"}, "notes_on_the_results": {"notes": ["The free electrons' plasma energy is 4.59 eV (6.1 along a, 4.3 along b and 2.7 along c). The plasmon is given for light polarised along a, where the crystal conducts best. That polarisation's ε₁ first rises through zero at 1.39 eV, but with an ε₂ of 12 that is too damped to count as a plasmon. The lowest zero that is sharp, or has little loss, is the plasmon at 23.43 eV.", "Up to 8 eV, the mean ε₂ of the transitions between bands has a local peak of 29 at 2.3 eV. For light polarised along a, the ε₂ of the transitions between bands is already over 1 at 0.3 eV, the lowest energy that is looked at, so no onset is given. A clear window, in which it stays under 1 just above the plasmon, is looked for only where the plasmon lies under 5 eV.", "At 633 nm, by axis, ε is 19 + 16i along a, 18 + 27i along b and 14 + 33i along c. Depending on the polarisation, it reflects 46% along a, 54% along b and 57% along c, a contrast of 11 points.", "Between 0.5 and 5 eV, a small sphere of it in water absorbs with its most prominent peak at 1.40 eV, where its cross-section for each volume is 6.1 μm² per μm³ and ε is 0.37 + 12i for the polarisation that absorbs most. By 5 eV that cross-section has risen further, to 34. The sphere's plasmon needs ε₁ near −3.5 and a small ε₂.", "From 0.47 eV to 1.39 eV, ε₁ is negative for one polarisation and positive for another, and that is the widest of several such stretches. But to count as hyperbolic it has to be larger in size than ε₂ in both, and no such range is 0.05 eV wide. Within that stretch it comes nearest at 0.88 eV, where ε is −35 + 21i along a, 9.9 + 25i along b and 28 + 31i along c."]}, "run_times": {"this_property": ["r²SCAN single point with independent-particle optics (8 atoms, 480 k-points, 240-point k-mesh for the optics, 135 bands, k·p interpolation between the k-points): 83 s on 4 vCPUs (AMD EPYC)."]}}